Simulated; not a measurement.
{"formula": "CaZnSn", "space_group": "P6_3mc", "property": "Bader charges", "method": {"name": "r²SCAN, with Bader's analysis of the density", "program": "our DFT code", "known_error": "In our tests on over 100 crystals, our DFT code's and VASP's mean charges of an element differed by 0.01 e in the median, and by about 0.3 e at most, in perchlorates, where our DFT code's match a calculation with all the electrons."}, "notes": ["A Bader charge is not an oxidation state: in a salt it's usually smaller, and in an alloy it also counts how the atoms share the space.", "Our own script averages the atoms' charges, and gives any maximum of the density on a bond between two like atoms of a non-metal or metalloid to those atoms.", "Electrons between the atoms, as in an electride, count as an atom's unless the density has a maximum there.", "The values leave out spin–orbit coupling."], "structure": {"cell": {"a": 4.644, "c": 7.58}, "sites": [["Ca", "2a", 0, 0, 0], ["Zn", "2b", "1/3", "2/3", 0.1885], ["Sn", "2b", "1/3", "2/3", 0.7804]], "relaxed_in": "r²SCAN", "starting_structure": "a measured one from the Crystallography Open Database"}, "values": {"mean_charges_e": {"Ca": 1.35, "Zn": -0.3, "Sn": -1.05}, "mean_basin_volumes_Å3": {"Ca": 14.4, "Zn": 21.2, "Sn": 35.1}}, "ground_state": {"method": "r²SCAN", "program": "our DFT code", "energy_above_hull_meV_per_atom": 0, "magnetic_order": "none"}, "run_times": {"this_property": ["Our DFT code, r²SCAN single point with Bader charges (6 atoms, 847 k-points): 10 s on 4 vCPUs (AMD EPYC)."]}}